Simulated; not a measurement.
{"formula": "Ti2AlN", "space_group": "P6_3/mmc", "property": "the elastic constants, and the bulk, shear and Young's moduli", "method": {"name": "small strains, starting from the crystal as relaxed in PBE+D3", "program": "our DFT code", "run_in": "PBE+D3", "as_run": ["Our DFT code strained the relaxed crystal, in PBE+D3."], "in_general": "The cell is strained slightly along each independent direction, its atoms are relaxed, and the elastic constants are read from the stresses, in the ground state's own method and magnetic order. The moduli are Hill's means for a dense polycrystal at 0 K. They say how a perfect crystal gives at first, and nothing of when it yields or breaks. Our DFT code, VASP or ABINIT gives the forces and stresses, and our own scripts fit the constants to them. Outside our DFT code they also relax the atoms, and they correct VASP's stress for its cutoff."}, "notes": ["Our DFT code strained the relaxed crystal, in PBE+D3."], "values": {"bulk_modulus_in_GPa": 169, "shear_modulus_in_GPa": 129, "Young's_modulus_in_GPa": 309}, "structure": {"cell": {"a": 2.957, "c": 13.474}, "sites": [["Ti", "4f", "1/3", "2/3", 0.5863], ["Al", "2c", "1/3", "2/3", 0.25], ["N", "2a", 0, 0, 0]], "relaxed_in": "PBE+D3", "starting_structure": "a calculated one from the Materials Project"}, "notes_on_the_results": {"notes": ["Elastic constants in GPa (atoms relaxed under strains of about 2%, x along a and y in the plane of a and b): C₁₁ = 335, C₁₂ = 74.1, C₁₃ = 97.6, C₃₃ = 312, C₄₄ = 141.", "A polycrystal, by Hill's mean: bulk modulus 169 GPa, shear modulus 129 GPa, Young's modulus 309 GPa, Poisson's ratio 0.20."]}, "run_times": {"this_calculation": ["Our DFT code, PBE+D3 relaxation in a fixed cell for the elastic constants, 4 runs (8 atoms, 2,645 k-points): from 13 s (3 steps) to 62 s (5 steps) on 16 vCPUs, summing to 1.9 min."]}}